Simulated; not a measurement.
{"formula": "Zr2GaSb", "space_group": "P2_1/m", "property": "plasma frequency and Fermi velocity", "method": {"name": "r²SCAN", "program": "The DFT code and BoltzTraP2 26.3.1", "known_error": "In our tests on 28 metals, its plasma frequencies missed the measured ones by 13% in the median and were mostly too high, most of all in the magnets Fe and FeSn, at 1.7 and 2.6 times the measured."}, "notes": ["BoltzTraP2 interpolated the bands from 7080 irreducible k-points. The sums over the Fermi surface are at 300 K, without spin–orbit coupling. The plasma frequency is Drude's, unscreened. All electrons are taken to have one mean free path λ, which isn't calculated. Correlations that make electrons heavier are left out."], "values": {"plasma_frequency_eV": 2.83, "rms_fermi_velocity_1e5_m_per_s": 4.34, "resistivity_times_mean_free_path_1e-16_ohm_m2": 28.9, "lowest_plasma_frequency_eV": 2.68, "highest_plasma_frequency_eV": 2.91, "resistivity_times_mean_free_path_along_best_axis_1e-16_ohm_m2": 27.6, "resistivity_times_mean_free_path_along_worst_axis_1e-16_ohm_m2": 31.5}, "structure": {"cell": {"a": 5.636, "b": 4.019, "c": 7.915, "beta": 110.94}, "sites": [["Zr", "2e", 0.1997, 0.25, 0.421], ["Zr", "2e", 0.7271, 0.25, 0.9369], ["Ga", "2e", 0.1025, 0.25, 0.7983], ["Sb", "2e", 0.6197, 0.25, 0.2917]], "relaxed_in": "r²SCAN", "starting_structure": "a calculated one from the Alexandria database"}, "ground_state": {"method": "r²SCAN", "program": "dft", "energy_above_hull_meV_per_atom": 103, "magnetic_order": "none"}, "notes_on_the_results": {"notes": ["The plasma frequency is 2.91 eV along b, 2.89 at 4° from a and 2.68 at 4° from the normal to the ab plane, with a root mean square of 2.83. On their own k-mesh, these sums have 0.34 states per eV and atom at the Fermi level.", "The resistivity times λ is 27.6 × 10⁻¹⁶ Ω m² along b, 28.0 at 22° from the normal to the bc plane and 31.5 at 6° from [10−1], with a harmonic mean of 28.9."]}, "run_times": {"this_property": ["r²SCAN single point with band energies, 12 runs (8 atoms, 270 k-points): from 8 s (bands at 320 k-points) to 54 s (bands at 2,360 k-points) on 16 vCPUs, summing to 5.3 min.", "BoltzTraP2, band interpolation and Boltzmann transport, 4 runs (8 atoms, 6 bands): from 3 s (143 irreducible k-points) to 32 s (2,508 irreducible k-points) on 4 vCPUs (AMD EPYC), summing to 45 s.", "BoltzTraP2, band interpolation and Boltzmann transport (8 atoms, 6 bands, 7,080 irreducible k-points): 2.4 min on 32 vCPUs (Intel Xeon).", "Together these used 2.7 vCPU-hours."]}}